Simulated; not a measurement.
{"formula": "Sr4ZnGa3", "space_group": "Pmm2", "property": "electric field gradients and quadrupole couplings", "method": {"name": "r²SCAN", "program": "dft", "known_error": "In our tests on 74 crystals, 83 quadrupole couplings of various elements lay typically 10% from the measured ones, and within 25% four times in five, though small ones can be far off."}, "notes": ["The gradients are for atoms at rest. Vzz is the tensor's principal value of largest size. A coupling is the size of eQVzz/h, for the isotope's tabulated quadrupole moment Q (Stone, IAEA, INDC(NDS)-0833, 2021). A site's number counts its element's sites in the structure's order."], "caution": "Some of these results are doubtful; see the notes after them.", "structure": {"cell": {"a": 4.492, "b": 4.885, "c": 11.355}, "sites": [["Sr", "1a", 0, 0, 0], ["Sr", "1b", 0, 0.5, 0.4976], ["Sr", "1c", 0.5, 0, 0.2839], ["Sr", "1d", 0.5, 0.5, 0.7828], ["Zn", "1a", 0, 0, 0.6875], ["Ga", "1b", 0, 0.5, 0.2003], ["Ga", "1c", 0.5, 0, 0.589], ["Ga", "1d", 0.5, 0.5, 0.0818]], "relaxed_in": "r²SCAN", "starting_structure": "a calculated one from the Alexandria database"}, "values": {"sites": {"Sr1": {"Vzz_1e21_V_per_m2": 3.28, "asymmetry": 0.19, "isotope": "87Sr", "quadrupole_coupling_size_MHz": 24.2, "highest_NQR_line_MHz": 4.02}, "Sr2": {"Vzz_1e21_V_per_m2": -2.12, "asymmetry": 0.49, "isotope": "87Sr", "quadrupole_coupling_size_MHz": 15.7, "highest_NQR_line_MHz": 2.56}, "Sr3": {"Vzz_1e21_V_per_m2": 2.22, "asymmetry": 0.52, "isotope": "87Sr", "quadrupole_coupling_size_MHz": 16.4, "highest_NQR_line_MHz": 2.67}, "Sr4": {"Vzz_1e21_V_per_m2": 2.82, "asymmetry": 0.45, "isotope": "87Sr", "quadrupole_coupling_size_MHz": 20.8, "highest_NQR_line_MHz": 3.4}, "Zn": {"Vzz_1e21_V_per_m2": -7.31, "asymmetry": 0.03, "isotope": "67Zn", "quadrupole_coupling_size_MHz": 21.5, "highest_NQR_line_MHz": 6.46}, "Ga1": {"Vzz_1e21_V_per_m2": 2.53, "asymmetry": 0.74, "Vzz_axis": "along c", "isotope": "69Ga", "quadrupole_coupling_size_MHz": 10.4, "highest_NQR_line_MHz": 5.68}, "Ga2": {"Vzz_1e21_V_per_m2": 5.82, "asymmetry": 0.77, "Vzz_axis": "along c", "isotope": "69Ga", "quadrupole_coupling_size_MHz": 24.1, "highest_NQR_line_MHz": 13.2}, "Ga3": {"Vzz_1e21_V_per_m2": 2.93, "asymmetry": 0.71, "Vzz_axis": "along c", "isotope": "69Ga", "quadrupole_coupling_size_MHz": 12.1, "highest_NQR_line_MHz": 6.54}}}, "ground_state": {"method": "r²SCAN", "program": "dft", "energy_above_hull_meV_per_atom": 33, "magnetic_order": "none"}, "notes_on_the_results": {"notes": ["By Löwdin's projections, Ga1's p orbital along the axis of Vzz holds 0.79 electrons, and the two across it 0.80 each on average; Ga2's p orbital along the axis of Vzz holds 0.90 electrons, and the two across it 1.01 each on average; Ga3's p orbital along the axis of Vzz holds 0.79 electrons, and the two across it 0.81 each on average. These counts move charge from anions to cations, so they compare only between sites with like neighbours, and to about 0.03 electron. In our tests an imbalance of under 0.2 electron followed the gradient poorly.", "At Sr1, Sr2, Sr3, Sr4 and Zn, a coarser mesh of k-points may change the gradient by up to a quarter, or by 0.04 × 10²¹ V/m² where it is small.", "The remaining notes are on the crystal's structure and ground state.", "No moments are counted, by the atomic spheres and the net moment, but the run that gives the ground state's energy is spin-polarised, which the real crystal may not be. Its spin density's absolute value adds up to 0.06 μB per atom. Other results here may be for a state without spin."]}, "run_times": {"this_property": ["r²SCAN single point with electric field gradients, 2 runs (8 atoms): 19 s (720 k-points) and 30 s (1,560 k-points) on 16 vCPUs (AMD EPYC).", "r²SCAN single point (8 atoms, 336 k-points, spin-polarised): 55 s on 16 vCPUs (AMD EPYC).", "Together these used 28 vCPU-minutes."]}}